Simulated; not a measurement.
{"series": "HfO2 with 2n Al on cation sites and n anion vacancies, in a cell of 32 formula units, as a (111) film at -2% strain", "what_changes": "the number n", "about": "These values are gathered from the members' own records, and the series may have further members that aren't given here. A pair of members is compared in the methods that have both. The methods disagree on it if two put it in opposite orders, each by more than any stated margin, and it's otherwise too close to tell if one is within that margin. Signs are counted likewise. A percentage is null where the mean size is within the margin. Agreement between methods doesn't show that they're right.", "quantities": [{"quantity": "the monoclinic (P2₁/c) phase's energy over that of the polar phase in the film's named orientation, in meV per formula unit"}, {"quantity": "the tetragonal (P4₂/nmc) phase's energy over that of the polar phase in the film's named orientation, in meV per formula unit"}, {"quantity": "the best-oriented polar phase's energy over that of the polar phase in the film's named orientation, in meV per formula unit"}, {"quantity": "the polar phase's gap, in eV", "methods_and_checks": ["DFT, from structures that the learned potential PET-MAD proposed. Each semilocal functional has its own relaxations, and any other method is a single point on those of r²SCAN+rVV10. A film is a bulk cell, strained from its own composition's stress-free polar phase. The gap counts a defect's level. The nearest checks against measurements follow. The HSE06 gap, against a film of Hf0.5Zr0.5O2: 6% too high on 1 value (mark 10%). This met our marks."], "agreement": {"margin": 0.03, "all methods": {"on_each_pair's_order": {"agree": 3, "disagree": 0}}, "r²SCAN against r²SCAN+rVV10": {"on_each_pair's_order": {"agree": 3, "disagree": 0}, "mean_difference": 0.0633, "mean_absolute_difference_as_percent_of_the_mean_size": 1.4}, "PBEsol against r²SCAN+rVV10": {"on_each_pair's_order": {"agree": 3, "disagree": 0}, "mean_difference": -0.527, "mean_absolute_difference_as_percent_of_the_mean_size": 11.6}, "LDA against r²SCAN+rVV10": {"on_each_pair's_order": {"agree": 3, "disagree": 0}, "mean_difference": -0.563, "mean_absolute_difference_as_percent_of_the_mean_size": 12.4}, "HSE06 against r²SCAN+rVV10": {"on_each_pair's_order": {"agree": 3, "disagree": 0}, "mean_difference": 1.16, "mean_absolute_difference_as_percent_of_the_mean_size": 25.6}}}, {"quantity": "the barrier to uniform reversal by the tetragonal structure, in meV per formula unit"}, {"quantity": "the barrier to uniform reversal across the cation planes, in meV per formula unit"}, {"quantity": "the barrier on the lowest free path found, in meV per formula unit"}, {"quantity": "the polarisation that reverses by the tetragonal structure, in μC/cm²", "methods_and_checks": ["DFT, from structures that the learned potential PET-MAD proposed. Each semilocal functional has its own relaxations, and any other method is a single point on those of r²SCAN+rVV10. A film is a bulk cell, strained from its own composition's stress-free polar phase. The nearest checks against measurements follow, for r²SCAN+rVV10. The polarisation by the tetragonal route, against spontaneous ones inferred from Y-doped HfO2 films: 12% off on 3 values (mark 20%). This met our marks. That polarisation, against √3 times the remanent one of (111) HfO2 films with Ce, Y or Zr: 2.1 times as large on 5 values (mark 20%); the changes are 46% off; 2 of 2 go the right way. This missed our marks. A remanent value counts only the part of a film that is polar and switches."]}, {"quantity": "the polarisation that reverses across the cation planes, in μC/cm²", "methods_and_checks": ["DFT, from structures that the learned potential PET-MAD proposed. Each semilocal functional has its own relaxations, and any other method is a single point on those of r²SCAN+rVV10. A film is a bulk cell, strained from its own composition's stress-free polar phase. The nearest checks against measurements follow, for r²SCAN+rVV10. The polarisation by the tetragonal route, against spontaneous ones inferred from Y-doped HfO2 films: 12% off on 3 values (mark 20%). This met our marks. That polarisation, against √3 times the remanent one of (111) HfO2 films with Ce, Y or Zr: 2.1 times as large on 5 values (mark 20%); the changes are 46% off; 2 of 2 go the right way. This missed our marks. A remanent value counts only the part of a film that is polar and switches."]}]}